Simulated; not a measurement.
{"formula": "CrPd6Zn5", "space_group": "Cmmm", "property": "altermagnetism and spin splitting", "method": {"name": "r²SCAN", "program": "dft", "known_error": "Its classing of a given order agreed with a second analysis for all 137 antiferromagnets in our tests, so it is as sure as the calculated order and structure."}, "notes": ["The remaining notes are on the crystal's structure and ground state.", "r²SCAN puts the magnetic metals Cr, Fe and Co too low in energy beside many of their compounds, so one that has been made can seem unstable, most of all where that element is among its competing phases.", "r²SCAN can give a metal moments that are too large, or that the real one lacks, and can choose the wrong order."], "structure": {"cell": {"a": 4.103, "b": 12.273, "c": 6.728}, "sites": [["Cr", "2a", 0, 0, 0], ["Pd", "4l", 0, 0.5, 0.2576], ["Pd", "8n", 0, 0.1687, 0.2533], ["Zn", "2d", 0, 0, 0.5], ["Zn", "4i", 0, 0.3363, 0], ["Zn", "4j", 0, 0.3346, 0.5]], "relaxed_in": "r²SCAN", "starting_structure": "a calculated one from the Alexandria database"}, "values": {"is_altermagnet": false, "largest_spin_moment_within_a_sphere_μB": 3.53}, "ground_state": {"method": "r²SCAN", "program": "dft", "energy_above_hull_meV_per_atom": 11, "magnetic_order": "antiferromagnetic"}, "notes_on_the_results": {"notes": ["In the calculated order, spins are opposed in all of the Cr–Cr pairs at 4.10 Å. The real crystal's pattern can be another.", "It isn't an altermagnet, since a translation takes one spin's atoms to the other's, which makes the two spins' bands the same at every k-point. None of the orders that were searched is one."]}}